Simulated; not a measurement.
{"step": "Si–Si + HF → Si–F + H–Si", "site": "a vacancy of O", "place": "1.8 Å into the amorphous SiO₂ from interface 1, orthorhombic Hf₀.₅Zr₀.₅O₂(100) under amorphous SiO₂", "stack": "orthorhombic Hf₀.₅Zr₀.₅O₂(100) on amorphous SiO₂", "series": ["the reactions of one O vacancy (at O254, a vacancy of O) in a stack of orthorhombic Hf₀.₅Zr₀.₅O₂(100) on amorphous SiO₂, by the reagent", "the step Si–Si + HF → Si–F + H–Si, at the O vacancy of amorphous SiO₂ in a stack of orthorhombic Hf₀.₅Zr₀.₅O₂(100) on amorphous SiO₂, by its depth at interface 1, orthorhombic Hf₀.₅Zr₀.₅O₂(100) under amorphous SiO₂"], "model": "The clean cell has 261 atoms and is 11.3 × 11.3 Å in the plane. It repeats 13 Å of orthorhombic Hf₀.₅Zr₀.₅O₂ and 13 Å of amorphous SiO₂, with no vacuum. The periodic stack has 13 Å of orthorhombic Hf₀.₅Zr₀.₅O₂(100), at its own lattice, and 13 Å of amorphous SiO₂, with two abrupt interfaces and no hydrogen. The crystal's longest axis is normal to the interfaces, so it is polarised along them, and not across them. The glass was melted and quenched between the crystal's faces, with springs to keep the crystal whole, on the learned potential NEP89, and then annealed on the learned potential PET-MAD, while a restraint kept the layers from polarising along the normal. This one was chosen from 8 that r²SCAN relaxed, by their energies, gaps, built-in fields and odd coordinations. It was made with Hf, of which Zr then replaced half, in an ordered pattern. r²SCAN aged it by keeping whichever of 252 local disturbances lowered it, and relaxed its atoms and its period. It is one model of many possible local structures.", "method": "Plane-wave PAW DFT in our DFT code, with waves that fade out about a cutoff of 510 eV and end at 561, the one k-point (¼, ¼, ¼) and 0.01 eV of Gaussian smearing. A model of springs sketched routes for this step, with its possible partners and the sides from which they meet. PET-MAD and another learned potential followed those, and proposed 4 routes. The meta-GGA r²SCAN took a single point at each one's top, and relaxed the ends of the lowest 2, with all atoms free in a fixed lattice. It ran a climbing-image nudged elastic band of five inner images on 1 of them. The screened hybrid HSE06 then relaxed that route's ends and band again. The values in the double range-separated hybrid HISS are single points on HSE06's structures. The values in r²SCAN+rVV10 and the GGA RPBE are single points on r²SCAN's structures. The periodic images of each stage's fitted dipole are removed by this study's own model of layered dielectrics. Every functional's start, top and end were solved with a search for lower electronic states. This is one step at one site of one model, and another mechanism can be lower. The energies have no vibrations, tunnelling or temperature.", "known_errors": "Against 10 measured activation energies of H₂'s reaction with dangling bonds and of the H's loss, with zero-point terms, HSE06 was 0.35 eV off on average (16% of their size). That missed our marks, but beat predicting no change between like cases. The others' mean misses were: HISS 0.36 eV (17%), r²SCAN 0.39 eV (18%). At the Si and Ge of a channel, its barriers counted from H₂ in the gas were on average 0.33 eV too low (21%), and its energies to free an H atom 0.48 eV too high (18%). Some of the measured barriers count from H₂ dissolved in the oxide, which could move that first error by 0.1 eV (6%) either way. Those are all in Si, SiGe, SiC or SiO₂, and no other material's, passivant's or step's energy was checked. In 162 cases drawn at random, a wider search from another seed found a top over 0.1 eV lower in r²SCAN for 11, by up to 1.05 eV (65% of its barrier). In 124 cases, VASP's r²SCAN barrier on the same structures differed by 0.01 eV on average (0.9%). A site alone was relaxed once from the clean stack's structure, with no search for lower forms. ", "notes": ["In HSE06 and r²SCAN the program warned that an end may lie above its minimum, which would make the barrier from it too low.", "In HSE06 and r²SCAN an atom over 5 Å away moves by over 0.4 Å between the ends, so the energies may include a change in the stack itself.", "In HSE06 the path dips at least 0.10 eV under its end on that side of the top, so the barrier from that dip is higher.", "In r²SCAN the path dips at least 0.06 eV under its end on that side of the top, so the barrier from that dip is higher.", "In r²SCAN another route's end, with the products placed otherwise, lies 0.12 eV under this one's, so the barrier from there is that much higher.", "The two paths differ in whether Hf48–O250 changes, so some of the functionals' spread may come from that."], "conventions": "The reaction energy is the end's less the start's. Each is this route's own local minimum, with the reactants or the products side by side, and their lowest form can lie well under it. Atoms keep their numbers in the clean stack, but for added ones and the site's own H, which follow those, and z runs across the layers. Each near atom is given in one periodic image, so a bond may cross the cell's edge. An IAO charge is an atom's charge in our DFT code's intrinsic atomic orbitals.", "bonds_in_HSE06": {"broken": ["Hf46–F262", "Si162–Si169", "F262–H263"], "formed": ["Si162–H263", "Si169–F262"]}, "barrier_eV": {"HSE06": 1.73, "HISS": 1.81, "r²SCAN": 1.64, "r²SCAN+rVV10": 1.67, "RPBE": 1.73}, "reverse_barrier_eV": {"HSE06": 1.82, "HISS": 2.05, "r²SCAN": 1.71, "r²SCAN+rVV10": 1.71, "RPBE": 1.19}, "reaction_energy_eV": {"HSE06": -0.09, "HISS": -0.24, "r²SCAN": -0.08, "r²SCAN+rVV10": -0.04, "RPBE": 0.54}, "eV over the neutral site alone and HF in the gas": {"start": {"HSE06": -0.23, "HISS": -0.31, "r²SCAN": -0.49, "r²SCAN+rVV10": -0.7, "RPBE": 0.12}, "top": {"HSE06": 1.5, "HISS": 1.51, "r²SCAN": 1.14, "r²SCAN+rVV10": 0.97, "RPBE": 1.85}, "end": {"HSE06": -0.32, "HISS": -0.55, "r²SCAN": -0.57, "r²SCAN+rVV10": -0.74, "RPBE": 0.66}}, "agreement_of_the_functionals": {"spread_of_the_barrier": "0.17 eV, or 10% of HSE06's barrier", "all_give_the_reaction_energy_one_sign": false}, "paths": {"HSE06": {"distance_along_it_angstrom": [0.0, 1.62, 3.27, 4.97, 6.86, 8.84, 10.71], "uncorrected_energy_eV": [0.0, -0.03, 1.74, 0.04, -0.19, -0.02, -0.09], "lengths_angstrom": {"Hf46–F262": [2.51, 2.6, 2.19, 2.64, 3.88, 4.4, 4.52], "Si162–Si169": [2.41, 2.4, 2.76, 3.0, 3.11, 3.35, 3.5], "Si162–H263": [3.81, 2.43, 1.76, 1.55, 1.47, 1.43, 1.46], "Si169–F262": [2.87, 2.64, 2.47, 1.68, 1.59, 1.56, 1.55], "F262–H263": [0.95, 0.97, 1.31, 2.16, 2.14, 2.1, 2.18]}}, "r²SCAN": {"distance_along_it_angstrom": [0.0, 2.03, 2.07, 3.73, 5.92, 8.63, 10.93], "uncorrected_energy_eV": [0.0, 0.04, 0.04, 1.65, -0.14, -0.05, -0.08], "lengths_angstrom": {"Hf46–F262": [2.45, 2.7, 2.71, 2.19, 3.13, 4.32, 4.54], "Hf48–O250": [2.63, 3.28, 3.29, 3.19, 3.37, 3.37, 3.23], "Si162–Si169": [2.39, 2.4, 2.4, 2.74, 3.03, 3.27, 3.48], "Si162–H263": [3.86, 2.39, 2.39, 1.75, 1.52, 1.44, 1.46], "Si169–F262": [2.9, 2.49, 2.48, 2.5, 1.64, 1.57, 1.55], "F262–H263": [0.97, 0.99, 0.99, 1.32, 2.17, 2.11, 2.21]}}}, "hydrogen's_vibrations_in_r²SCAN": {"moving_atoms_with_all_others_held": ["H263"], "harmonic_modes_per_cm": {"start": [752, 887, 3018], "top": ["875i", 911, 1764], "end": [852, 993, 2300]}, "zero_point_energy_to_add_eV": {"barrier": {"H": -0.123, "D": -0.087}, "reverse_barrier": {"H": -0.091, "D": -0.064}, "reaction_energy": {"H": -0.032, "D": -0.022}}}, "rates": {"about": "Estimates as (kT/h) exp(−barrier/kT), with any zero-point term above, and with no entropy or tunnelling. They are for atoms that already lie as at that end, so the supply of a reactant isn't in them. A barrier under 0.15 eV has none, nor has a path with no top between its ends, or an end that is held or that lies over a dip. The isotope ratio is from the harmonic partition functions of the modes above. An error of 0.1 eV is a factor of 18 at 125 °C, and of 6 at 400 °C.", "forward at 125 °C": {"log10_per_second": {"HSE06": -7.4, "HISS": -8.4, "r²SCAN": -6.3, "r²SCAN+rVV10": -6.7, "RPBE": -7.4}, "spread_in_decades": 2.1, "rate_over_that_with_D_for_every_moving_H": 3.1}, "forward at 400 °C": {"log10_per_second": {"HSE06": 1.1, "HISS": 0.5, "r²SCAN": 1.8, "r²SCAN+rVV10": 1.6, "RPBE": 1.1}, "spread_in_decades": 1.3, "rate_over_that_with_D_for_every_moving_H": 2.1}, "reverse at 125 °C": {"log10_per_second": {"HSE06": -9.0, "HISS": -11.9, "r²SCAN": -7.6, "r²SCAN+rVV10": -7.6, "RPBE": -1.0}, "spread_in_decades": 10.9, "rate_over_that_with_D_for_every_moving_H": 2.3}, "reverse at 400 °C": {"log10_per_second": {"HSE06": 0.2, "HISS": -1.5, "r²SCAN": 1.0, "r²SCAN+rVV10": 1.0, "RPBE": 4.9}, "spread_in_decades": 6.4, "rate_over_that_with_D_for_every_moving_H": 1.8}}, "electrons_in_HSE06": {"gap of orthorhombic Hf₀.₅Zr₀.₅O₂, eV": 5.57, "start": {"iao_charges": {"F262": -0.45, "H263": 0.49, "Si169": 1.29, "Si162": 1.43}}, "top": {"iao_charges": {"F262": -0.52, "H263": 0.12, "Si169": 1.49, "Si162": 1.58}}, "end": {"iao_charges": {"F262": -0.5, "H263": -0.21, "Si169": 1.81, "Si162": 1.58}}}, "ends_in_HSE06": {"start": [{"atom": "F262", "bonds_angstrom": {"H263": 0.95, "Hf46": 2.51}, "bond_angles_degrees": [107.7]}, {"atom": "H263", "bonds_angstrom": {"F262": 0.95}}, {"atom": "Si169", "bonds_angstrom": {"O233": 1.63, "O214": 1.644, "O242": 1.71, "Si162": 2.406}, "bond_angles_degrees": [96.5, 98.9, 103.6, 104.3, 114.8, 132.7]}, {"atom": "Si162", "bonds_angstrom": {"O235": 1.622, "O209": 1.626, "O210": 1.629, "Si169": 2.406}, "bond_angles_degrees": [104.7, 107.1, 107.2, 110.5, 112.5, 114.8]}], "end": [{"atom": "F262", "bonds_angstrom": {"Si169": 1.548}}, {"atom": "H263", "bonds_angstrom": {"Si162": 1.456}}, {"atom": "Si169", "bonds_angstrom": {"F262": 1.548, "O214": 1.597, "O233": 1.6, "O242": 1.662}, "bond_angles_degrees": [99.1, 106.1, 106.5, 108.1, 110.2, 125.0]}, {"atom": "Si162", "bonds_angstrom": {"H263": 1.456, "O235": 1.606, "O210": 1.618, "O209": 1.635}, "bond_angles_degrees": [102.3, 105.3, 107.8, 109.0, 111.4, 120.8]}]}, "near_atoms_in_HSE06_angstrom": {"start": {"H263": [-2.31, -0.75, -0.68], "F262": [-1.37, -0.57, -0.66], "Si169": [1.2, 0.69, -0.78], "Si162": [0.79, -0.13, 1.45], "O210": [-0.78, -0.14, 1.89], "O233": [1.26, -0.66, -1.7], "O214": [0.41, 1.77, -1.73], "O235": [1.24, -1.68, 1.48], "O209": [1.59, 0.78, 2.54], "Hf46": [-0.34, -1.68, -2.66], "O242": [2.81, 1.2, -1.07], "O213": [-1.72, 2.93, 1.07], "O121": [-1.27, 0.03, -3.33], "O241": [-2.97, 1.71, -1.19], "Si182": [-1.47, 0.14, 3.33], "O243": [-1.96, -2.59, -2.05], "O194": [0.45, 3.08, 2.56], "O141": [3.88, 0.3, 1.06], "Si185": [0.85, 1.83, 3.52], "O135": [1.67, 3.74, -0.6], "Si186": [1.33, -2.8, 2.67], "O149": [-0.42, 1.04, 4.17], "Zr44": [3.1, -0.53, -2.87], "Si154": [4.12, 1.48, -0.02], "Hf50": [2.08, 3.1, -2.51], "O197": [-4.11, -0.86, -1.22], "O119": [2.5, 1.4, -3.75], "O202": [1.55, -1.96, 4.04], "O237": [3.82, 2.85, 0.77], "Zr42": [-3.72, -2.57, -2.85]}, "top, those over 0.1 Å from the start": {"H263": [0.0, 0.0, 0.0], "F262": [-0.94, -0.51, -0.75], "Si169": [1.21, 0.68, -0.96], "Si162": [0.72, -0.3, 1.58], "O210": [-0.83, -0.35, 2.0], "O233": [1.35, -0.68, -1.8], "O235": [1.27, -1.79, 1.49], "Hf46": [-0.45, -1.66, -2.54], "Si182": [-1.53, 0.07, 3.4], "O243": [-2.04, -2.61, -1.98], "Si186": [1.34, -2.91, 2.71], "O197": [-4.29, -0.86, -1.32]}, "end, those over 0.1 Å from the start": {"H263": [-0.16, -0.39, 0.46], "F262": [1.03, 1.45, 0.42], "Si169": [1.31, 1.02, -1.04], "Si162": [0.28, -0.74, 1.8], "O210": [-1.12, -1.02, 2.56], "O233": [1.19, -0.47, -1.6], "O214": [0.55, 2.0, -2.05], "O235": [1.14, -2.09, 1.63], "O209": [1.13, 0.32, 2.71], "Hf46": [-0.28, -1.59, -2.66], "O242": [2.93, 1.27, -1.28], "O213": [-1.73, 2.78, 1.02], "O121": [-1.2, 0.14, -3.3], "O241": [-2.91, 1.75, -1.27], "Si182": [-1.86, -0.08, 3.64], "O243": [-1.93, -2.27, -1.9], "O194": [0.34, 2.8, 2.64], "O141": [3.77, 0.27, 0.96], "Si185": [0.58, 1.54, 3.63], "O135": [1.79, 3.81, -0.73], "Si186": [1.45, -3.18, 2.79], "O149": [-0.76, 0.9, 4.32], "Hf50": [2.22, 3.28, -2.66], "O197": [-4.26, -0.8, -1.31], "O119": [2.54, 1.52, -3.86], "O202": [1.8, -2.33, 4.13], "Zr42": [-3.66, -2.44, -2.79]}}, "run_times": ["r²SCAN relaxation in our DFT code (261 atoms): 148 s on 16 vCPUs (AMD EPYC).", "r²SCAN single point with a search for lower states in our DFT code, 5 runs (260 to 262 atoms): 239 to 676 s each on 16 vCPUs (AMD EPYC, AMD EPYC 9755).", "sketches of the reaction's routes from a model of springs: 4 s on 2 vCPUs (AMD EPYC).", "searches for saddles and their ends with a learned potential, and not DFT (262 atoms): 155 s on one shared H100.", "r²SCAN single point in our DFT code, 4 runs (262 atoms): 98 to 161 s each on 16 vCPUs (Intel Xeon).", "r²SCAN relaxation of a reaction's end in our DFT code, 4 runs (260 to 262 atoms): 220 to 322 s each on 16 vCPUs (AMD EPYC, Intel Xeon).", "search of the reaction's routes with the learned potential PET-MAD (262 atoms): 977 s on 16 vCPUs (Intel Xeon).", "r²SCAN relaxation of a reaction's end in our DFT code (262 atoms): 14 s on one H100.", "r²SCAN elastic band in our DFT code (262 atoms): 2,188 s on 16 vCPUs (Intel Xeon).", "HSE06 relaxation in our DFT code (261 atoms): 552 s on 16 vCPUs (AMD EPYC).", "HSE06 single point with a search for lower states in our DFT code (261 atoms): 51 s on one H200.", "HSE06 relaxation of a reaction's end in our DFT code, 2 runs (262 atoms): 575 to 1,085 s each on 16 vCPUs (AMD EPYC, Intel Xeon).", "HSE06 elastic band in our DFT code (262 atoms): 180 s on one H100.", "HSE06 single point with a search for lower states in our DFT code, 4 runs (260 to 262 atoms): 54 to 56 s each on one H100.", "HSE06 relaxation of a reaction's end in our DFT code (260 atoms): 32 s on one H100.", "HISS single point with a search for lower states in our DFT code, 5 runs (260 to 262 atoms): 71 to 88 s each on one H100.", "RPBE single point with a search for lower states in our DFT code, 5 runs (260 to 262 atoms): 141 to 308 s each on 16 vCPUs (AMD EPYC, Intel Xeon).", "r²SCAN+rVV10 single point with a search for lower states in our DFT code, 5 runs (260 to 262 atoms): 174 to 610 s each on 16 vCPUs (AMD EPYC, Intel Xeon).", "r²SCAN displacements of hydrogen in our DFT code, 3 runs (262 atoms): 284 to 1,232 s each on 16 vCPUs (Intel Xeon)."]}